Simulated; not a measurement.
{"formula": "Hf3TiO8", "space_group": "P-1", "property": "band gap's change with temperature", "method": {"name": "the non-adiabatic theory of Allen, Heine and Cardona, with r²SCAN's electrons and harmonic phonons from displaced atoms in a supercell", "program": "VASP 6.6.1, with our DFT code for the Born charges and the electronic permittivity; UPET 0.3.1 for the learned potentials; phonopy 4.13.0 to test the phonons; and our own scripts for the force constants, the longest polar waves and Fröhlich's estimate", "known_error": "In our tests on tetrahedral group IV, III–V and II–VI semiconductors, 12 slopes near 300 K were typically 12% off measurement, mostly too gentle, and 15 zero-point shifts 40% off (most against the values in Miglio et al., arXiv:2011.12765), mostly too large in size, but other crystals may err far more: in LiH the method missed nearly all of the gap's measured fall from 0 to 300 K."}, "notes": ["Each shift, and each change of the cell, is from the static crystal, whose atoms are at rest. A band edge's shift is positive upward in energy. The edges' wave vectors are the ground state's, and a real or warm crystal may order its valleys otherwise. Excitons, spin–orbit coupling and the phonons' anharmonicity are left out.", "The phonons were calculated in one supercell, of 96 atoms and with one wave vector for its electrons, and interpolated to a mesh of 14×14×10, with a correction for longer polar waves.", "A broadening of the levels by 20 meV leaves the polar phonons' part of the slope unsure by about 20%, and usually too steep.", "With Hf, spin–orbit coupling can change an edge and its shift.", "Fröhlich's binding, αħω, is what the field of the polar phonons alone would give a carrier at its band edge, and is only for comparison. Its mass is the square of the mean of √m over directions and over the edge's bands, a polar phonon's energy from the edge.", "A band edge's k is in the reciprocal vectors of the cell that is given.", "The remaining notes are on the crystal's structure and ground state.", "In a wide-gap oxide of Ti, V, Nb, Ta, Mo or W, the gap in r²SCAN is typically 0 to 15% below the measured edge of absorption, by our tests."], "caution": "Some of these results are doubtful; see the notes after them.", "values": {"slope_at_300_K_meV_per_K": null, "zero_point_shift_meV": null, "shift_at_300_K_meV": null, "change_from_0_to_300_K_meV": null, "band_gap_at_300_K_in_r²SCAN_eV": null, "by_vibrations_at_a_fixed_lattice": {"slope_at_300_K_meV_per_K": -0.55, "zero_point_shift_meV": -703, "shift_at_300_K_meV": -792}, "valence_edge_at_a_fixed_lattice": {"at": "Γ", "slope_at_300_K_meV_per_K": 0.32, "zero_point_shift_meV": 267, "shift_at_300_K_meV": 317}, "conduction_edge_at_a_fixed_lattice": {"at": "a point near k = (0.12, 0.33, −0.39)", "slope_at_300_K_meV_per_K": -0.23, "zero_point_shift_meV": -436, "shift_at_300_K_meV": -475}, "frohlich_coupling": {"hole": 3.7, "electron": 6.6}, "frohlich_binding_meV": {"hole": 291, "electron": 516}, "frohlich_mass_m_e": {"hole": 3.3, "electron": 10}, "mean_electronic_permittivity": 5.0, "mean_static_permittivity": 22.3, "mean_polar_phonon_meV": 78, "mean_phonon_meV": 47, "rms_displacement_along_one_axis_pm": {"O": {"0 K": 5.3, "300 K": 7.2}, "Ti": {"0 K": 3.8, "300 K": 6.3}, "Hf": {"0 K": 2.6, "300 K": 5.3}}}, "structure": {"cell": {"a": 5.044, "b": 5.26, "c": 10.203, "alpha": 90.66, "beta": 90.83, "gamma": 99.17}, "sites": [["Hf", "2i", 0.2154, 0.2859, 0.4804], ["Hf", "2i", 0.2183, 0.2916, 0.9786], ["Hf", "2i", 0.2201, 0.794, 0.7704], ["Ti", "2i", 0.2484, 0.7938, 0.2731], ["O", "2i", 0.0391, 0.0346, 0.6243], ["O", "2i", 0.0505, 0.0217, 0.1219], ["O", "2i", 0.0613, 0.533, 0.6248], ["O", "2i", 0.0633, 0.5293, 0.1342], ["O", "2i", 0.4273, 0.6471, 0.407], ["O", "2i", 0.426, 0.6567, 0.9168], ["O", "2i", 0.4337, 0.137, 0.3383], ["O", "2i", 0.4449, 0.16, 0.8323]], "relaxed_in": "r²SCAN", "starting_structure": "an ordered model of a disordered alloy, made by putting other elements into a structure from the Materials Project or the Crystallography Open Database and relaxing it with the learned potential PET-OMat"}, "ground_state": {"method": "r²SCAN", "program": "our DFT code", "energy_above_hull_meV_per_atom": 27, "band_gap_eV": 3.32, "band_gap_with_spin_orbit_eV": 3.32, "magnetic_order": "none"}, "notes_on_the_results": {"notes": ["Relaxed again for the vibrations, in the same cell, the atoms move by up to 0.01 Å.", "The crystal distorts, or has imaginary modes at rest or under a slight strain, in the learned potential PET-OMAD, which relaxes the structure in place of DFT.", "The thermal expansion is left out, since in the learned potential PET-MAD, which relaxes the structure in place of DFT, the crystal's phonons, averaged over its pulls and pushes, have an imaginary mode of 59i cm⁻¹.", "It may be unstable, or turn so under a slight strain, but a potential can also invent such a mode.", "Without the expansion there are no totals, and the values at a fixed lattice aren't those of a real crystal.", "Halving that mesh moves the shifts at 0 and 300 K by 1 and 0 meV, and the slope by 0.00 meV/K.", "An electron couples so strongly that it may well trap itself, which this theory leaves out.", "In VASP's runs for the vibrations, the gap between the wave vectors of the ground state's edges is 3.29 eV before any shift."]}, "run_times": {"this_property": ["Our DFT code, r²SCAN single point (24 atoms, 40 k-points): 21 s on 4 vCPUs (Intel Xeon 6975P-C).", "Our DFT code, r²SCAN DFPT permittivity and Born charges with their ground state (24 atoms, 40 k-points, further k-points of its own for the field's response): 98 s on 4 vCPUs (Intel Xeon 6975P-C).", "The learned potential PET-OMAD, relaxation, and quasi-harmonic phonons in supercells (24-atom unit cell): 5.8 min on 16 vCPUs (AMD EPYC).", "The learned potential PET-MAD, relaxation, and quasi-harmonic phonons in supercells (24-atom unit cell): 7.2 min on 16 vCPUs (AMD EPYC).", "Our DFT code, r²SCAN single point with band energies (24 atoms, 40 k-points, bands at 1 k-point): 18 s on 4 vCPUs (AMD EPYC).", "Our DFT code, r²SCAN single point with band energies, 3 runs (24 atoms, 40 k-points): from 8 s (bands at 14 k-points) to 9 s (bands at 8 k-points) on 16 vCPUs (AMD EPYC), summing to 25 s."]}}